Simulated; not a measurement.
{"subject": "A step of wet etching: the Ge–Ge bond of Ge(OGeH₃)₂(GeH₃)–GeH₃, attacked in water by water, with 3 further water molecules", "context": "The cluster is a free molecule that stands for one site of germanium under its native oxide, with no lattice to hold it. The etchant is met in rinses and every aqueous bath. Clusters and etchants are crossed systematically, so this needn't be a workable etch, and one step's rate isn't a film's etch rate.", "cluster_smiles": "[GeH3][O][Ge:1]([GeH3])([O][GeH3])[GeH3:2]", "etchant_smiles": "[OH2:3]", "numbered_atoms": "1 is the centre, 2 leaves it, and 3 or an atom like it attacks. Protons on N, O, S and halogens are free to move, so the names are of the starting forms.", "total_charge": 0, "method": {"search": "A learned potential (OrbMol-v2), with a correction for the solvent that we fitted to DFT, searched at random for the complexes, intermediates and saddles, with protons passing directly or by way of the other molecules. It kept only paths on which the named etchant breaks the named bond, though a water may bind the centre too, and which leave the cluster's other bonds whole. So an attack by another of the molecules, on another bond or on a capping group may be faster. Most of that search ran on a quicker network that we taught to copy the potential, which then refined the lowest. All structures are closed shells, so no path by way of radicals, or of the solid's own electrons and holes, was searched.", "structures_and_vibrations": "B3LYP-D4 in PySCF, in a C-PCM continuum of water with SMD's radii (but at least 2 Å for metals), then converged the lowest candidates, followed each saddle downhill to both its ends by relaxations in short steps, and gave the vibrations, by differences of its forces. Its basis is def2-SVP on H to F, and def2-TZVP on heavier atoms without the main groups' f functions, with diffuse functions on N, chalcogens and halogens. Every structure, vibration and energy here is from DFT or beyond. ", "energies": "Final energies are single points by PySCF, in the def2-TZVPD basis with density fitting, in SMD's continuum of water at 25 °C, with SMD18's radii for Br and I and at least 2 Å for each metal. Elements past Kr have def2's scalar-relativistic core potentials, and there is no other relativity, no spin–orbit coupling and no counterpoise correction. The second continuum is C-PCM, with 1.2 times the van der Waals radii (1.32 Å for H, and at least 2.4 Å for metals) and no surface tensions. The values in a vacuum are on the same structures. There most ions with two or more negative charges don't bind their last electrons, which only the basis holds in.", "charges_and_bond_orders": "Charges, Wiberg's bond orders (both in intrinsic atomic orbitals) and frontier levels are ωB97M-V's in SMD. Atoms are numbered by their lines in that point's own structure, and angles are in degrees.", "free_energies": "A free energy adds to each method's energy the zero-point and thermal terms of a rigid rotor and harmonic oscillator, with Grimme's free-rotor entropy for soft modes, at 1 mol/L. Each state is the lowest arrangement that was found for it, with no symmetry number or entropy of conformers, so values are for one bond. Changes of conformer and of hydrogen bonds, the moves of protons away from an intermediate's centre or within the reactants' and products' complexes, and a metal's uptake of water are all taken to be fast.", "barriers_and_rates": "The barrier is the largest rise in free energy along the path, from the separate reactants, their complex, or any intermediate that is reached before that rise's top. B3LYP-D4, with estimated thermal terms, judges which minima off the path are so reached. But where such a minimum seemed deep enough to raise the barrier, and its way in lay within about 30 kJ/mol of that top, ωB97M-V at 25 °C settles it for all methods. Every method's barrier is along the path that is lowest by ωB97M-V, which needn't be its own lowest. Rates are Eyring's, with no tunnelling or recrossing. The continuum is that of pure water at 25 °C at every temperature, which is a rough stand-in for a hot or concentrated bath, and its own entropy is counted in the energy. Bringing molecules together costs a gas's entropy here, so a barrier from the separate reactants probably grows too fast with temperature, by roughly 15 kJ/mol in 100 K, and these rates give no reliable activation energy."}, "known_errors": "These calculations missed their check against measurements, in every method. On 31 measured rates of molecules in water, ωB97M-V's barriers are 13 kJ/mol (17%) off on average, which is over a hundredfold in rate. It orders 49 of 53 clearly different pairs of molecules' rates rightly, but its differences are about as far off as the measured ones are large. Against 19 etch rates of Si, Ge and their compounds, each taken as one site's barrier, it's 27 kJ/mol (30%) off, and orders only 16 of 21 clear pairs rightly, so it doesn't predict selectivities. Its 22 activation energies are 30 kJ/mol (51%) too low on average. No molecule tested an oxidation, fluoride's attack on Si, or any bond of Si or Ge but Si–O, and nothing tested HfO₂, ZrO₂, a low-k film or any III–V compound but AlN. For bonds of Ge, ωB97M-V rightly makes SiGe slower than Si in TMAH, but with a barrier 40 kJ/mol (46%) too high. That of Ge in H₂O₂ is 57 (83%) too high, which wrongly makes it slower than Si there, though it really etches far faster. In our own tests, three new searches in place of the one, with an earlier and less thorough way of following them up, moved 102 barriers by 4 kJ/mol (6%) on average, 13 of them by over 10, and by at most 26. Converging and vibrating the structures again in a triple-zeta basis on every atom moved 21 smaller cases' barriers by 1.2 kJ/mol (1.4%) on average, and by at most 4. The forces leave out the grid's response. Adding it, on a finer grid, moved 34 structures' free energies by 0.3 kJ/mol on average (0.4% of a typical barrier), and by at most 3.", "separate_reactants": {"about": "The zero of every level is the cluster alone at 1 mol/L, and the etchant together with its waters at 13.8 mol/L, which is pure water's 55.3 shared among such clusters, each in the continuum.", "cluster": {"centre": "Ge3", "centre's_charge": 0.91, "centre's_neighbours": [{"atoms": "Ge3–Ge5", "group": "GeH₃, which leaves", "length_ang": 2.447, "bond_order": 0.93, "charge": 0.26}, {"atoms": "Ge3–O2", "group": "O(Ge)", "length_ang": 1.816, "bond_order": 0.75, "charge": -0.95, "hydrogen_bonds_accepted": 0, "angle_from_the_leaving_atom": 105}, {"atoms": "Ge3–Ge4", "group": "GeH₃", "length_ang": 2.448, "bond_order": 0.92, "charge": 0.26, "angle_from_the_leaving_atom": 121}, {"atoms": "Ge3–O6", "group": "O(Ge)", "length_ang": 1.815, "bond_order": 0.75, "charge": -0.94, "hydrogen_bonds_accepted": 0, "angle_from_the_leaving_atom": 111}], "highest_filled_eV": -8.86, "lowest_empty_eV": 0.987}, "etchant_with_its_waters": {"molecules": "4 H₂O", "highest_filled_eV": -11.552}}, "mechanism": "associative: the centre takes a new group, and the bond breaks afterwards", "lowest_path_found": [{"point": "the reactants' complex", "molecules": "Ge₅H₁₂O₂ + 4 H₂O", "free_energy_at_25_C_kJ_per_mol": {"ωB97M-V": 12.5, "PBE0-D3(BJ)": 10.5, "r²SCAN-D4": 11.8, "LC-ωPBE-D3(BJ)": 11.0, "ωB97M-V in C-PCM": 30.5}, "energy_without_thermal_terms_by_ωB97M-V_kJ_per_mol": -45.0, "centre": "Ge3", "centre's_charge": 0.88, "centre's_neighbours": [{"atoms": "Ge3–Ge7", "group": "GeH₃, which leaves", "length_ang": 2.443, "bond_order": 0.94, "charge": 0.27}, {"atoms": "Ge3–O2", "group": "O(Ge)", "length_ang": 1.83, "bond_order": 0.72, "charge": -0.89, "hydrogen_bonds_accepted": 2, "angle_from_the_leaving_atom": 106}, {"atoms": "Ge3–Ge4", "group": "GeH₃", "length_ang": 2.455, "bond_order": 0.92, "charge": 0.26, "angle_from_the_leaving_atom": 120}, {"atoms": "Ge3–O5", "group": "O(Ge)", "length_ang": 1.821, "bond_order": 0.74, "charge": -0.9, "hydrogen_bonds_accepted": 1, "angle_from_the_leaving_atom": 105}]}, {"point": "saddle 1", "what": "Between the two ends of its descents, Ge3–O9 forms, H24 moves from O10 to O8 and H29 moves from O9 to O10.", "unstable_mode_per_cm": "811i", "that_mode_mostly_changes": ["O10–H24", "O8–H24"], "free_energy_at_25_C_kJ_per_mol": {"ωB97M-V": 102.2, "PBE0-D3(BJ)": 94.7, "r²SCAN-D4": 81.1, "LC-ωPBE-D3(BJ)": 99.8, "ωB97M-V in C-PCM": 102.3}, "energy_without_thermal_terms_by_ωB97M-V_kJ_per_mol": 47.2, "note": "By ωB97M-V, with the thermal terms, it lies under a neighbouring minimum, and so is no barrier from that side.", "centre": "Ge3", "centre's_charge": 0.9, "centre's_neighbours": [{"atoms": "Ge3–Ge7", "group": "GeH₃, which leaves", "length_ang": 2.46, "bond_order": 0.91, "charge": 0.23}, {"atoms": "Ge3–O2", "group": "O(Ge)", "length_ang": 1.987, "bond_order": 0.47, "charge": -0.94, "hydrogen_bonds_accepted": 1, "angle_from_the_leaving_atom": 90}, {"atoms": "Ge3–Ge4", "group": "GeH₃", "length_ang": 2.445, "bond_order": 0.93, "charge": 0.23, "angle_from_the_leaving_atom": 121}, {"atoms": "Ge3–O5", "group": "O(Ge)", "length_ang": 1.866, "bond_order": 0.66, "charge": -0.89, "hydrogen_bonds_accepted": 1, "angle_from_the_leaving_atom": 129}, {"atoms": "Ge3–O9", "group": "OH", "length_ang": 2.057, "bond_order": 0.44, "charge": -0.87, "hydrogen_bonds_accepted": 1, "angle_from_the_leaving_atom": 86}], "other_changing_bonds": [{"atoms": "O8–H24", "length_ang": 1.203, "bond_order": 0.43}, {"atoms": "O9–H29", "length_ang": 1.441, "bond_order": 0.26}, {"atoms": "O10–H24", "length_ang": 1.223, "bond_order": 0.41}, {"atoms": "O10–H29", "length_ang": 1.068, "bond_order": 0.59}]}, {"point": "intermediate 1", "what": "an adduct", "molecules": "Ge₅H₁₃O₃⁻ + H₃O⁺ + 2 H₂O", "free_energy_at_25_C_kJ_per_mol": {"ωB97M-V": 102.6, "PBE0-D3(BJ)": 97.5, "r²SCAN-D4": 86.0, "LC-ωPBE-D3(BJ)": 102.2, "ωB97M-V in C-PCM": 103.6}, "energy_without_thermal_terms_by_ωB97M-V_kJ_per_mol": 39.9, "centre": "Ge3", "centre's_charge": 0.9, "centre's_neighbours": [{"atoms": "Ge3–Ge7", "group": "GeH₃, which leaves", "length_ang": 2.455, "bond_order": 0.92, "charge": 0.23}, {"atoms": "Ge3–O2", "group": "O(Ge)", "length_ang": 2.017, "bond_order": 0.44, "charge": -0.94, "hydrogen_bonds_accepted": 1, "angle_from_the_leaving_atom": 88}, {"atoms": "Ge3–Ge4", "group": "GeH₃", "length_ang": 2.446, "bond_order": 0.93, "charge": 0.23, "angle_from_the_leaving_atom": 122}, {"atoms": "Ge3–O5", "group": "O(Ge)", "length_ang": 1.889, "bond_order": 0.62, "charge": -0.87, "hydrogen_bonds_accepted": 1, "angle_from_the_leaving_atom": 128}, {"atoms": "Ge3–O9", "group": "OH", "length_ang": 1.993, "bond_order": 0.5, "charge": -0.89, "hydrogen_bonds_accepted": 1, "angle_from_the_leaving_atom": 88}]}, {"point": "saddle 2", "what": "Between the two ends of its descents, Ge3–Ge7 breaks.", "unstable_mode_per_cm": "64i", "that_mode_mostly_changes": ["Ge3–Ge7"], "free_energy_at_25_C_kJ_per_mol": {"ωB97M-V": 138.5, "PBE0-D3(BJ)": 133.5, "r²SCAN-D4": 126.0, "LC-ωPBE-D3(BJ)": 150.2, "ωB97M-V in C-PCM": 142.0}, "energy_without_thermal_terms_by_ωB97M-V_kJ_per_mol": 81.8, "centre": "Ge3", "centre's_charge": 1.24, "centre's_neighbours": [{"atoms": "Ge3–Ge7", "group": "GeH₃, which leaves", "length_ang": 3.282, "bond_order": 0.22, "charge": -0.35}, {"atoms": "Ge3–O2", "group": "O(Ge)", "length_ang": 1.808, "bond_order": 0.72, "charge": -0.9, "hydrogen_bonds_accepted": 1, "angle_from_the_leaving_atom": 85}, {"atoms": "Ge3–Ge4", "group": "GeH₃", "length_ang": 2.433, "bond_order": 0.91, "charge": 0.29, "angle_from_the_leaving_atom": 80}, {"atoms": "Ge3–O5", "group": "O(Ge)", "length_ang": 1.842, "bond_order": 0.66, "charge": -0.92, "hydrogen_bonds_accepted": 1, "angle_from_the_leaving_atom": 172}, {"atoms": "Ge3–O8", "group": "OH", "length_ang": 1.835, "bond_order": 0.69, "charge": -0.8, "hydrogen_bonds_accepted": 1, "angle_from_the_leaving_atom": 78}]}, {"point": "intermediate 2", "what": "an intermediate with the bond broken and a new group on the centre", "molecules": "Ge₄H₁₀O₃ + GeH₃⁻ + H₃O⁺ + 2 H₂O", "free_energy_at_25_C_kJ_per_mol": {"ωB97M-V": 127.1, "PBE0-D3(BJ)": 120.9, "r²SCAN-D4": 113.5, "LC-ωPBE-D3(BJ)": 139.8, "ωB97M-V in C-PCM": 146.4}, "energy_without_thermal_terms_by_ωB97M-V_kJ_per_mol": 71.6, "centre": "Ge3", "centre's_charge": 1.31, "centre's_neighbours": [{"atoms": "Ge3–Ge7", "group": "GeH₃, which leaves", "length_ang": 4.204, "bond_order": 0, "charge": -0.38}, {"atoms": "Ge3–O2", "group": "O(Ge)", "length_ang": 1.806, "bond_order": 0.73, "charge": -0.91, "hydrogen_bonds_accepted": 1, "angle_from_the_leaving_atom": 79}, {"atoms": "Ge3–Ge4", "group": "GeH₃", "length_ang": 2.436, "bond_order": 0.9, "charge": 0.29, "angle_from_the_leaving_atom": 90}, {"atoms": "Ge3–O5", "group": "O(Ge)", "length_ang": 1.796, "bond_order": 0.76, "charge": -0.9, "hydrogen_bonds_accepted": 1, "angle_from_the_leaving_atom": 148}, {"atoms": "Ge3–O9", "group": "OH", "length_ang": 1.814, "bond_order": 0.73, "charge": -0.82, "hydrogen_bonds_accepted": 1, "angle_from_the_leaving_atom": 49}]}, {"point": "saddle 3", "what": "Between the two ends of its descents, H31 moves from O11 to Ge7.", "unstable_mode_per_cm": "825i", "that_mode_mostly_changes": ["O11–H31", "Ge7–H31"], "free_energy_at_25_C_kJ_per_mol": {"ωB97M-V": 116.0, "PBE0-D3(BJ)": 109.9, "r²SCAN-D4": 101.4, "LC-ωPBE-D3(BJ)": 122.8, "ωB97M-V in C-PCM": 123.5}, "energy_without_thermal_terms_by_ωB97M-V_kJ_per_mol": 75.2, "note": "By ωB97M-V, with the thermal terms, it lies under a neighbouring minimum, and so is no barrier from that side.", "centre": "Ge3", "centre's_charge": 1.32, "centre's_neighbours": [{"atoms": "Ge3–Ge7", "group": "GeH₃, which leaves", "length_ang": 4.258, "bond_order": 0, "charge": -0.18}, {"atoms": "Ge3–O2", "group": "O(Ge)", "length_ang": 1.78, "bond_order": 0.8, "charge": -0.93, "hydrogen_bonds_accepted": 0, "angle_from_the_leaving_atom": 162}, {"atoms": "Ge3–Ge4", "group": "GeH₃", "length_ang": 2.432, "bond_order": 0.91, "charge": 0.3, "angle_from_the_leaving_atom": 73}, {"atoms": "Ge3–O5", "group": "O(Ge)", "length_ang": 1.808, "bond_order": 0.71, "charge": -0.91, "hydrogen_bonds_accepted": 1, "angle_from_the_leaving_atom": 85}, {"atoms": "Ge3–O9", "group": "OH", "length_ang": 1.817, "bond_order": 0.71, "charge": -0.83, "hydrogen_bonds_accepted": 1, "angle_from_the_leaving_atom": 59}], "other_changing_bonds": [{"atoms": "Ge7–H31", "length_ang": 1.926, "bond_order": 0.47}, {"atoms": "O11–H31", "length_ang": 1.18, "bond_order": 0.45}]}, {"point": "the products' complex", "molecules": "Ge₄H₁₀O₃ + GeH₄ + 3 H₂O", "free_energy_at_25_C_kJ_per_mol": {"ωB97M-V": -2.4, "PBE0-D3(BJ)": 9.4, "r²SCAN-D4": 0.4, "LC-ωPBE-D3(BJ)": -2.2, "ωB97M-V in C-PCM": 6.7}, "energy_without_thermal_terms_by_ωB97M-V_kJ_per_mol": -47.2, "centre": "Ge3", "centre's_charge": 1.31, "centre's_neighbours": [{"atoms": "Ge3–Ge7", "group": "GeH₄, which leaves", "length_ang": 4.165, "bond_order": 0, "charge": 0.38}, {"atoms": "Ge3–O2", "group": "O(Ge)", "length_ang": 1.804, "bond_order": 0.72, "charge": -0.91, "hydrogen_bonds_accepted": 1}, {"atoms": "Ge3–Ge4", "group": "GeH₃", "length_ang": 2.437, "bond_order": 0.91, "charge": 0.27}, {"atoms": "Ge3–O5", "group": "O(Ge)", "length_ang": 1.808, "bond_order": 0.72, "charge": -0.91, "hydrogen_bonds_accepted": 1}, {"atoms": "Ge3–O9", "group": "OH", "length_ang": 1.785, "bond_order": 0.82, "charge": -0.89, "hydrogen_bonds_accepted": 0}], "imaginary_modes_counted_as_real_per_cm": ["11i"]}], "barrier": {"at_25_C_kJ_per_mol": {"ωB97M-V": 138.5, "PBE0-D3(BJ)": 133.5, "r²SCAN-D4": 126.0, "LC-ωPBE-D3(BJ)": 150.2, "ωB97M-V in C-PCM": 146.4}, "range_over_the_methods_kJ_per_mol": 24.2, "that_range_as_percent_of_ωB97M-V's_barrier": 17, "by_ωB97M-V_it_runs": "from the separate reactants to saddle 2", "its_parts_by_ωB97M-V_kJ_per_mol": {"energy_in_a_vacuum": 102.8, "the_continuum": -21.0, "zero_point_energy": 3.8, "thermal_enthalpy": -4.4, "minus_T_times_entropy": 57.2}, "the_same_rise_by_the_structures'_B3LYP-D4_kJ_per_mol": 143.1}, "rates": [{"celsius": 25, "barrier_by_ωB97M-V_kJ_per_mol": 138.5, "log10_of_the_rate_per_second_in_pure_water": {"ωB97M-V": -11.5, "PBE0-D3(BJ)": -10.6, "r²SCAN-D4": -9.3, "LC-ωPBE-D3(BJ)": -13.5, "ωB97M-V in C-PCM": -12.9}}, {"celsius": 80, "barrier_by_ωB97M-V_kJ_per_mol": 149.0, "log10_of_the_rate_per_second_in_pure_water": {"ωB97M-V": -9.2, "PBE0-D3(BJ)": -8.5, "r²SCAN-D4": -7.3, "LC-ωPBE-D3(BJ)": -10.9, "ωB97M-V in C-PCM": -10.3}}, {"celsius": 160, "barrier_by_ωB97M-V_kJ_per_mol": 164.5, "log10_of_the_rate_per_second_in_pure_water": {"ωB97M-V": -6.9, "PBE0-D3(BJ)": -6.3, "r²SCAN-D4": -5.4, "LC-ωPBE-D3(BJ)": -8.3, "ωB97M-V in C-PCM": -7.8}}], "net_reaction": {"about": "That bond's reaction with the neutral reagent, between separate molecules in the continuum with no explicit water, each at 1 mol/L but for water, which is pure. Against eight measured equilibria, ωB97M-V's net reactions are 28 kJ/mol (109%) too favourable for the four in which HF replaces a borate's OH, and 6 (47%) off on average for the rest.", "smiles": "O + [GeH3][O][Ge]([GeH3])([GeH3])[O][GeH3] >> [GeH4] + [OH][Ge]([GeH3])([O][GeH3])[O][GeH3]", "free_energy_at_25_C_kJ_per_mol": {"ωB97M-V": -26.1, "PBE0-D3(BJ)": -13.8, "r²SCAN-D4": -25.4, "LC-ωPBE-D3(BJ)": -21.9, "ωB97M-V in C-PCM": -25.5}, "energy_without_thermal_terms_by_ωB97M-V_kJ_per_mol": -8.0}, "other_saddles_or_held_points": {"about": "These are the structures' own B3LYP-D4 energies, with no thermal terms, above the reactants' complex. None is on the paths above.", "list": [{"between": ["intermediate 2", "an intermediate with the bond broken and a new group on the centre"], "is_a_saddle": true, "energy_kJ_per_mol": 137.0, "changing_bonds_ang": ["O–H 1.19", "O–H 1.23"]}, {"between": ["the reactants' complex", "the products' complex"], "is_a_saddle": true, "energy_kJ_per_mol": 153.8, "changing_bonds_ang": ["Ge–Ge 3.27", "Ge–O 1.93", "Ge–H 2.59"]}]}, "starts_in_the_search": 8854, "series": ["Ge–GeH₃, with GeH₃ or OGeH₃ on the centre, in which what changes is the number of OGeH₃ groups on the centre", "Ge(OGeH₃)₂(GeH₃)–GeH₃ with each etchant"], "structures_ang": {"the separate cluster": ["Ge 1.355 -1.612 1.815", "O 1.202 -0.003 0.991", "Ge 0.255 0.313 -0.527", "Ge 1.249 -0.912 -2.399", "Ge -0.002 2.745 -0.608", "O -1.348 -0.492 -0.255", "Ge -2.552 -0.132 1.053", "H 0.048 -1.889 2.579", "H 2.550 -1.450 2.767", "H 1.610 -2.682 0.737", "H 0.749 -0.321 -3.731", "H 2.783 -0.789 -2.339", "H 0.853 -2.399 -2.327", "H 1.380 3.412 -0.741", "H -0.868 3.133 -1.821", "H -0.684 3.235 0.684", "H -3.147 -1.495 1.439", "H -1.819 0.532 2.231", "H -3.613 0.807 0.452"], "the reactants' complex": ["Ge 1.289 2.412 0.844", "O 0.312 1.127 -0.016", "Ge 0.877 -0.502 -0.628", "Ge 3.188 -0.357 -1.442", "O 0.809 -1.570 0.845", "Ge 1.900 -1.546 2.306", "Ge -0.886 -1.335 -2.100", "O -1.759 -2.126 1.518", "O -3.806 1.362 -0.604", "O -1.443 2.364 -1.829", "O -2.074 0.647 1.373", "H 0.233 3.251 1.574", "H 2.254 1.702 1.803", "H 2.034 3.211 -0.238", "H 3.159 0.104 -2.911", "H 3.832 -1.752 -1.352", "H 4.001 0.647 -0.605", "H 3.282 -1.064 1.840", "H 1.915 -2.999 2.802", "H 1.268 -0.591 3.332", "H -0.699 -2.857 -2.257", "H -0.758 -0.664 -3.478", "H -2.273 -1.045 -1.503", "H -0.811 -2.008 1.250", "H -2.184 -2.539 0.752", "H -4.031 0.553 -1.088", "H -3.234 1.052 0.146", "H -0.800 1.936 -1.223", "H -2.313 2.065 -1.487", "H -2.055 -0.333 1.464", "H -1.227 0.853 0.914"], "saddle 1": ["Ge -1.455 0.212 -2.835", "O -0.278 0.260 -1.486", "Ge -0.393 -0.708 0.246", "Ge -1.071 -2.939 -0.491", "O 1.470 -0.592 0.249", "Ge 2.418 -0.779 -1.295", "Ge -2.049 0.919 1.061", "O 1.871 1.620 1.483", "O -0.180 -1.270 2.213", "O 0.664 0.773 3.394", "O 0.560 2.669 -0.644", "H -0.793 -0.509 -4.029", "H -1.799 1.669 -3.208", "H -2.721 -0.548 -2.390", "H -2.472 -3.283 0.059", "H -0.074 -3.980 0.063", "H -1.110 -3.072 -2.027", "H 3.775 -1.318 -0.796", "H 2.607 0.586 -1.973", "H 1.721 -1.806 -2.198", "H -2.934 0.311 2.173", "H -1.404 2.198 1.633", "H -2.971 1.342 -0.103", "H 1.238 1.311 2.457", "H 1.351 2.179 0.840", "H 0.502 -1.953 2.300", "H 1.224 3.001 -1.265", "H -0.105 1.309 3.648", "H 0.284 -0.123 2.953", "H 0.255 1.795 -1.030", "H 1.869 0.722 0.999"], "intermediate 1": ["Ge -1.422 0.252 -2.800", "O -0.297 0.305 -1.410", "Ge -0.420 -0.743 0.309", "Ge -1.050 -2.942 -0.557", "O 1.462 -0.582 0.288", "Ge 2.398 -0.799 -1.269", "Ge -2.081 0.886 1.093", "O 1.889 1.586 1.389", "O -0.199 -1.336 2.199", "O 0.592 0.849 3.494", "O 0.632 2.650 -0.617", "H -0.717 -0.456 -3.977", "H -1.766 1.709 -3.177", "H -2.700 -0.519 -2.407", "H -2.439 -3.341 -0.012", "H -0.029 -3.990 -0.059", "H -1.100 -3.004 -2.097", "H 3.747 -1.365 -0.781", "H 2.599 0.561 -1.950", "H 1.654 -1.815 -2.144", "H -2.823 0.412 2.365", "H -1.449 2.257 1.410", "H -3.135 1.110 -0.014", "H 1.340 1.477 2.242", "H 1.382 2.150 0.706", "H 0.514 -1.989 2.269", "H 1.285 2.953 -1.265", "H -0.207 1.335 3.749", "H 0.263 -0.008 3.074", "H 0.270 1.782 -0.988", "H 1.806 0.614 0.938"], "saddle 2": ["Ge -0.032 -0.742 2.826", "O 0.319 -0.507 1.052", "Ge -0.489 0.596 -0.130", "Ge -1.717 2.577 0.570", "O 1.047 1.239 -0.917", "Ge 2.426 1.856 0.102", "Ge -3.273 -0.806 0.896", "O -0.987 -0.369 -1.608", "O 1.920 -2.302 -0.136", "O 0.892 -1.900 -2.433", "O 2.105 0.227 -3.147", "H 1.361 -0.943 3.444", "H -0.729 0.521 3.345", "H -0.908 -1.996 2.960", "H -2.955 2.660 -0.336", "H -0.830 3.826 0.393", "H -2.129 2.404 2.037", "H 1.831 2.413 1.406", "H 3.379 0.680 0.367", "H 3.088 2.950 -0.750", "H -3.693 -0.481 2.397", "H -3.428 -2.389 1.022", "H -4.715 -0.548 0.262", "H -1.849 -0.778 -1.410", "H 0.054 -1.390 -2.136", "H 1.740 -3.176 0.243", "H 1.349 -1.662 0.373", "H 1.351 -2.151 -1.540", "H 1.459 -1.140 -2.836", "H 1.731 0.633 -3.944", "H 1.682 0.698 -2.373"], "intermediate 2": ["Ge 1.272 1.606 -1.814", "O 0.382 0.194 -1.061", "Ge -0.886 0.364 0.214", "Ge -3.104 0.803 -0.694", "O -0.211 1.579 1.352", "Ge -0.648 3.347 1.524", "Ge -1.285 -3.688 -0.829", "O 1.992 -1.978 -0.867", "O -0.733 -1.142 1.212", "O 2.336 0.891 1.973", "O 1.760 -1.584 1.647", "H 2.537 1.840 -0.973", "H 1.594 1.136 -3.238", "H 0.323 2.812 -1.779", "H -4.026 1.198 0.468", "H -2.972 1.940 -1.715", "H -3.569 -0.497 -1.363", "H -1.015 3.534 3.003", "H 0.616 4.122 1.128", "H -1.829 3.616 0.580", "H -1.936 -3.465 -2.273", "H -1.726 -5.221 -0.715", "H 0.175 -4.031 -1.417", "H 1.386 -1.208 -1.038", "H 1.446 -2.762 -1.074", "H -1.024 -1.949 0.679", "H 0.741 -1.467 1.595", "H 2.895 1.218 1.251", "H 1.425 1.230 1.763", "H 2.098 -0.621 1.795", "H 1.984 -1.818 0.666"], "saddle 3": ["Ge -2.997 0.840 -2.258", "O -1.494 -0.179 -2.396", "Ge -0.457 -0.835 -1.108", "Ge 0.157 -3.178 -1.338", "O 0.999 0.236 -1.109", "Ge 1.187 1.818 -2.014", "Ge 0.960 -2.118 2.697", "O -1.088 2.203 1.196", "O -1.362 -0.408 0.409", "O 1.429 2.364 2.188", "O 2.368 0.158 1.124", "H -2.661 2.090 -1.430", "H -3.333 1.180 -3.718", "H -4.088 -0.014 -1.592", "H 0.425 -3.436 -2.827", "H 1.417 -3.409 -0.496", "H -1.019 -4.022 -0.831", "H -0.010 2.716 -1.669", "H 1.248 1.481 -3.511", "H 2.513 2.370 -1.476", "H 0.808 -2.053 4.269", "H 1.359 -3.637 2.549", "H -0.582 -2.262 2.336", "H -1.137 2.710 0.371", "H 0.489 2.341 1.862", "H -1.109 -0.991 1.152", "H 1.883 0.159 0.236", "H 1.367 2.333 3.155", "H 2.055 1.005 1.583", "H -1.202 1.262 0.912", "H 1.875 -0.723 1.734"], "the products' complex": ["Ge 2.044 0.506 -1.277", "O 0.795 0.210 0.020", "Ge -0.820 -0.573 -0.171", "Ge -0.774 -2.853 -1.030", "O -1.753 0.591 -1.192", "Ge -1.830 0.647 -3.015", "Ge 2.451 -2.178 1.846", "O -1.405 2.024 2.496", "O -1.579 -0.500 1.442", "O -1.931 3.051 -0.025", "O 1.327 1.571 2.307", "H 3.168 1.243 -0.539", "H 2.486 -0.861 -1.819", "H 1.385 1.369 -2.366", "H 0.448 -3.001 -1.945", "H -0.685 -3.810 0.167", "H -2.073 -3.082 -1.818", "H -1.334 2.045 -3.410", "H -3.306 0.426 -3.382", "H -0.922 -0.473 -3.545", "H 3.197 -3.255 2.661", "H 3.357 -0.946 1.694", "H 2.109 -2.743 0.459", "H -1.603 2.492 1.650", "H -0.421 1.975 2.530", "H 1.161 -1.790 2.585", "H 1.640 0.931 2.963", "H -2.840 3.367 -0.138", "H -1.905 2.173 -0.483", "H -1.555 0.408 1.845", "H 1.167 1.035 1.490"]}, "run_times": ["search by a learned potential (OrbMol-v2) plus a model of solvation (31 atoms): 905 s on 32 vCPUs (AMD EPYC).", "convergence of saddles, with the descents to their ends, by B3LYP-D4 in C-PCM water, in PySCF, 6 runs (31 atoms): 1,146 to 2,307 s each on 16 vCPUs (AMD EPYC).", "relaxation of the lowest candidates by B3LYP-D4 in C-PCM water, in PySCF, 4 runs (31 atoms): 1,119 to 1,895 s each on 16 vCPUs (AMD EPYC).", "vibrations by B3LYP-D4 in C-PCM water, in PySCF, 7 runs (31 atoms): 1,426 to 1,995 s each on 32 vCPUs (AMD EPYC, Intel Xeon).", "def2-TZVPD single points in PySCF, in four functionals in SMD water, and in ωB97M-V also in C-PCM and a vacuum, 8 runs (31 atoms): 1,008 to 1,591 s each on 8 vCPUs (AMD EPYC, Intel Xeon).", "search by a learned potential (OrbMol-v2) plus a model of solvation, 3 runs (12 to 19 atoms): 176 to 287 s each on 16 vCPUs (AMD EPYC).", "relaxation of the lowest candidates by B3LYP-D4 in C-PCM water, in PySCF, 2 runs (17 to 19 atoms): 324 to 475 s each on 8 vCPUs (AMD EPYC, Intel Xeon).", "vibrations by B3LYP-D4 in C-PCM water, in PySCF, 2 runs (17 to 19 atoms): 472 to 982 s each on 16 vCPUs (AMD EPYC).", "relaxation of the lowest candidates by B3LYP-D4 in C-PCM water, in PySCF, 3 runs (3 to 12 atoms): 17 to 133 s each on 4 vCPUs (AMD EPYC).", "vibrations by B3LYP-D4 in C-PCM water, in PySCF, 3 runs (3 to 12 atoms): 7 to 235 s each on 4 vCPUs (AMD EPYC, Intel Xeon).", "search by a learned potential (OrbMol-v2) plus a model of solvation, 2 runs (3 to 5 atoms): 10 to 15 s each on 4 vCPUs (AMD EPYC).", "def2-TZVPD single points in PySCF, in four functionals in SMD water, and in ωB97M-V also in C-PCM and a vacuum, 5 runs (3 to 19 atoms): 18 to 444 s each on 4 vCPUs (AMD EPYC)."]}